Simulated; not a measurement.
{"formula": "Zr6Fe23", "space_group": "Fm-3m", "property": "Bader charges", "method": {"name": "r²SCAN, with Bader's analysis of the density", "program": "our DFT code", "known_error": "In our tests on over 100 crystals, our DFT code's and VASP's mean charges of an element differed by 0.01 e in the median, and by about 0.3 e at most, in perchlorates, where our DFT code's match a calculation with all the electrons."}, "notes": ["Sites are numbered by element in the order of the structure's list, and are given only where an element's atoms differ by 0.05 e or more.", "A Bader charge is not an oxidation state: in a salt it's usually smaller, and in an alloy it also counts how the atoms share the space.", "Our own script averages the atoms' charges, and gives any maximum of the density on a bond between two like atoms of a non-metal or metalloid to those atoms.", "Electrons between the atoms, as in an electride, count as an atom's unless the density has a maximum there.", "The remaining notes are on the crystal's structure and ground state.", "r²SCAN puts the magnetic metals Cr, Fe and Co too low in energy beside many of their compounds, so one that has been made can seem unstable, most of all where that element is among its competing phases.", "r²SCAN can give a metal moments that are too large, or that the real one lacks, and can choose the wrong order."], "structure": {"cell": {"a": 11.749}, "sites": [["Zr", "24e", 0.2956, 0, 0], ["Fe", "4a", 0, 0, 0], ["Fe", "24d", 0, 0.25, 0.25], ["Fe", "32f", 0.1215, 0.1215, 0.1215], ["Fe", "32f", 0.3267, 0.3267, 0.3267]], "relaxed_in": "r²SCAN", "starting_structure": "a calculated one from the Materials Project"}, "values": {"mean_charges_e": {"Zr": 1.36, "Fe": -0.35}, "charges_of_unlike_sites_e": {"Fe1": -0.29, "Fe2": -0.43, "Fe3": -0.21, "Fe4": -0.44}, "mean_basin_volumes_Å3": {"Zr": 15.6, "Fe": 13.6}}, "ground_state": {"method": "r²SCAN", "program": "our DFT code", "energy_above_hull_meV_per_atom": 5, "magnetic_order": "ferrimagnetic"}, "run_times": {"this_property": ["Our DFT code, r²SCAN single point with Bader charges (29 atoms, 6×6×6 k-mesh, spin-polarised): 82 s on 16 vCPUs (AMD EPYC)."]}}